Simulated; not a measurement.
{"formula": "Sr3BN3", "space_group": "P4/mmm", "property": "point defect", "of": {"defect": "B vacancy"}, "method": {"name": "HSE06 supercell at one k-point, with the atoms held where r²SCAN left them after a search in PBEsol, and corrected for its size", "program": "VASP 6.6.1, with our DFT code for the band gap and the permittivities, and pydefect 0.10.1 for the correction", "known_error": "This sort of defect wasn't checked systematically, but donors' levels deeper than 0.1 eV were 0.3 eV from measured ones on average, and anion vacancies' 0.5 eV; it binds localised holes less deeply than our study in r²SCAN, by up to 2 eV in the widest gaps."}, "notes": ["Charges from +1 to −3 were calculated, in a supercell of 56 atoms whose images lie 10.8 Å apart. There, at one mean-value k-point, away from Γ, VASP relaxed 22 defect structures with PBEsol, and then, with r²SCAN, the best at each charge that the defect held. A relaxation stops, often at its first step in the second functional, once it is predicted to gain under 4 meV more in the first or 8 meV in the second, and that gain is counted. One that runs out of steps may have up to 50 meV left. The size correction (after Kumagai and Oba) uses a static permittivity of 17 to 21 by axis.", "VASP then ran HSE06 on six of the defect's structures and on the perfect cell, with the atoms held. Those are the states that were stable in r²SCAN or might become so, and the hybrid hasn't tested any other charge. The valence-band top is the perfect cell's highest level, moved by r²SCAN's step from its k-point to the true top, and the gap of 1.3 eV is HSE06's by our DFT code.", "Each charge's spin was chosen at a k-point that splits degenerate levels, and in PBEsol unless another came close there, so a higher one may be the true one. Only the nearest neighbours are listed, so longer bonds may be left out."], "caution": "Some of these results are doubtful; see the notes after them.", "structure": {"cell": {"a": 3.825, "c": 8.395}, "sites": [["Sr", "1a", 0, 0, 0], ["Sr", "2h", 0.5, 0.5, 0.2858], ["B", "1b", 0, 0, 0.5], ["N", "1c", 0.5, 0.5, 0], ["N", "2g", 0, 0, 0.3392]], "relaxed_in": "r²SCAN", "starting_structure": "a calculated one from the Open Quantum Materials Database"}, "values": {"host_band_gap_eV": 1.33, "stable_charges": null, "transition_levels": [{"charges": "+1/0", "above_valence_band_eV": 0.9, "below_conduction_band_eV": 0.43}, {"charges": "0/-2", "above_valence_band_eV": null, "below_conduction_band_eV": null}, {"charges": "-2/-3", "above_valence_band_eV": 1.29, "below_conduction_band_eV": 0.04}]}, "ground_state": {"method": "r²SCAN", "program": "our DFT code", "energy_above_hull_meV_per_atom": 0, "magnetic_order": "none"}, "notes_on_the_results": {"notes": ["The study in r²SCAN has these doubts. The closed shell at a charge of −1 came out unstable beside a stable open one, from whose structure it wasn't started. So a lower form or spin of it may have been missed, and its energy and levels aren't settled. That charge may be the lowest in mid-gap, so the energy there isn't settled. The hybrid ran only on its structures, so a level beside a charge of −1 isn't settled here either.", "A hybrid can put a charge's structures and spins in another order than r²SCAN does, and tends to favour bonds between anions. So any other one that r²SCAN had relaxed was to be repeated too, if by r²SCAN's differences of energy it would come within 0.2 eV of being stable in HSE06, or within 0.8 eV where it has more such bonds than r²SCAN's choice. None came so near.", "As the Fermi level rises through the gap, the defect's charge seems to go from +1 to 0, then −2, then −3. (+1/0) lies 0.90 eV above the valence-band top and 0.43 eV below the conduction-band bottom. (0/−2) isn't settled, and came out 1.11 eV above the valence-band top and 0.21 eV below the conduction-band bottom. It takes more than one electron at once (negative U), and there the charge −1 lies 0.31 eV higher. (−2/−3) lies 1.29 eV above the valence-band top and 0.04 eV below the conduction-band bottom.", "At a charge of −3, its 2 nearest N (at first 1.35 Å away) move about 0.5 Å outwards. At a charge of −2, with one unpaired electron and 84% of the atoms' spin on two N, its 2 nearest N (at first 1.35 Å away) move about 0.4 Å outwards. At a charge of 0, with one unpaired electron and 81% of the atoms' spin on two N, one N atom nearby moves 1.7 Å, into the empty site, and then has 1 N at 1.31 Å. At a charge of +1, with two unpaired electrons and 90% of the atoms' spin on two N, one N atom nearby moves 1.4 Å, into the empty site, and then has 1 N at 1.29 Å.", "With self-interaction taken out, the study in r²SCAN traps a hole 1.26 eV from the valence-band top, at a charge of −2. Methods can differ by half an eV or more on such a carrier, even on one structure.", "At a charge of −1 or above, the vacancy's holes can bond the anions around it in many ways. So further starting structures brought those anions together, or moved one towards the empty site. The most promising new structures, if any, were also relaxed in r²SCAN, and count where it finds them clearly lower. A still lower one isn't ruled out. That near the conduction-band bottom, and at so high a charge, (0/−2) and (−2/−3) may not lie in the gap at all, given the error of the correction for the cell's size.", "The remaining notes are on the crystal's structure and ground state.", "At its size, the gap in r²SCAN is typically 20 to 40% too narrow, by our tests, and can be under half the real one."]}, "run_times": {"this_property": ["Our DFT code, r²SCAN single point (7 atoms, 72 k-points): 6 s on 4 vCPUs (Intel Xeon).", "Our DFT code, HSE06 single point (7 atoms, 128 k-points): 18 s on 16 vCPUs (Intel Xeon).", "Our DFT code, r²SCAN single point with band energies (7 atoms, 144 k-points, bands at 4 k-points): 8 s on 4 vCPUs (Intel Xeon).", "Our DFT code, r²SCAN DFPT Γ-point phonons, permittivity and Born charges with their ground state (7 atoms, 192 k-points, 605-point k-mesh for the density and further k-points of its own for the field's response): 23 s on 16 vCPUs (AMD EPYC).", "pydefect, finite-size charge corrections, 31 runs: 1 to 4 s each on 4 vCPUs, summing to 71 s.", "Its runs, timed or not, include those on the perfect crystal, and the semilocal search for the defect's structures."]}}